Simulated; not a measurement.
{"formula": "LiAlO2", "space_group": "I4_1/amd", "property": "large polarons", "method": {"name": "r²SCAN, by Fröhlich's model and Feynman's solution of it, from the band masses, the Born charges and the vibrations at Γ", "program": "dft", "known_error": "In our tests on six simple semiconductors and halides, the electrons' coupling lay within 20% of the value that follows from measurements in five (listed by Devreese, arXiv:cond-mat/0004497) and was half of it in CuCl (whose measured phonon we took from memory), and holes, edges of d or f bands and compounds of Pb, Bi or Po weren't tested."}, "notes": ["Masses are in electron masses, at the polar phonons' energy from each band edge, and α is the Fröhlich coupling. The model leaves out short-range forces, which can trap a carrier whatever its α.", "Here k is in the reciprocal vectors of the cell that is given.", "The remaining notes are on the crystal's structure and ground state.", "The gap in r²SCAN is typically 20 to 30% too narrow, by our tests."], "caution": "Some of these results are doubtful; see the notes after them.", "values": {"electron_frohlich_coupling": 2.18, "electron_polaron_binding_meV": 210, "electron_polaron_mass_m_e": 0.71, "hole_frohlich_coupling": 4.36, "hole_polaron_binding_meV": 427, "hole_polaron_mass_m_e": 7.7, "mean_longitudinal_polar_phonon_meV": 94}, "structure": {"origin_choice": 2, "cell": {"a": 3.866, "c": 8.303}, "sites": [["Li", "4a", 0, 0.75, 0.125], ["Al", "4b", 0, 0.25, 0.375], ["O", "8e", 0, 0.25, 0.1488]], "relaxed_in": "r²SCAN", "starting_structure": "a calculated one from the Open Quantum Materials Database"}, "ground_state": {"method": "r²SCAN", "program": "dft", "energy_above_hull_meV_per_atom": 32, "magnetic_order": "none"}, "notes_on_the_results": {"notes": ["ε∞ is 3.00 and ε₀ is 14.3, and 1/ε∞ − 1/ε₀, as a mean over directions, is 0.261. The longitudinal polar modes that screen most lie between 61 and 107 meV.", "Electrons, at Γ: the conductivity mass is 0.46, and α uses ⟨√m⟩² = 0.46. Summed over the polar modes, α is 2.18, and with a mean phonon of 94 meV the length √(ħ/2mω) is 9.4 Å. The polaron is bound by 210 meV, and its mass is 0.71.", "Holes, at the zone-boundary point k = (0.5, 0.5, 0.5): the conductivity mass is 1.7, and α uses ⟨√m⟩² = 1.8, over 2 bands. Summed over the polar modes, α is 4.36, and with a mean phonon of 92 meV the length √(ħ/2mω) is 4.8 Å. The polaron is bound by 427 meV, and its mass is 7.7. With the band's anisotropy, the coupling is taken to add to the polaron's mass as α = 5.29 would in a round band. The bands' mixing, which is left out, would make the polaron heavier. By direction and band, the masses run from about 0.78 to 15 or more, so one mass stands for them only roughly. So heavy a carrier, with so short a length, may really be a small polaron, which this model doesn't describe.", "The remaining notes are on the crystal's structure and ground state.", "The crystal lies 32 meV per atom above another structure of this formula, a measured one (COD 9009880) in space group R-3m."]}, "run_times": {"this_property": ["r²SCAN DFPT Γ-point phonons, permittivity and Born charges with their ground state (8 atoms, 147 k-points, further k-points of its own for the field's response): 26 s on 4 vCPUs (Intel Xeon).", "r²SCAN single point with band energies, 2 runs (8 atoms, 147 k-points, bands at 49 k-points): 8 s each on 4 vCPUs (Intel Xeon).", "Together these used 2.8 vCPU-minutes."]}}